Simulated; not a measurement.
{"property": "capture of carriers at a defect's level", "host": "monoclinic HfO₂", "formula": "HfO2", "space_group": "P2_1/c", "defect": "N on a site of O next to a vacancy of O", "symbol": "N_O–v_O", "level": "(+2/+1)", "lies_on": "site 2 of O's 2 kinds (3 Hf at a mean 2.08 Å in the crystal) and site 2 of O's 2 kinds (3 Hf at a mean 2.08 Å in the crystal)", "method": "Every value is calculated by DFT, and not measured, in our plane-wave PAW DFT code. Each is under its method's name: the screened hybrid HSE06; DD-r²SCAN, which is r²SCAN with a share of 1/ε∞ = 0.22 of unscreened exact exchange; the middle-range hybrid HISS; or plain r²SCAN, whose gap is too narrow. The cell has 144 sites, on r²SCAN's lattice, with one mean-value k-point and smooth cutoffs centred on 510 eV (HSE06 and HISS) and 540 eV (DD-r²SCAN and r²SCAN). Each charge's start came from a search of many sites, shapes and spins in r²SCAN and HSE06, on an earlier build. HSE06 relaxed those starts. To find two states that a downhill path joins, one charge's structure is then given the other charge and relaxed. Each method relaxed both states at those spins, and followed each along the line through the minima, with closed shells kept unpolarised. Lower electronic states were searched for at both minima's structures, and not at the other points. The points take a looser SCF tolerance than the default, which moved a test's energy by under 0.2 meV. Where the carrier leaves its orbital on the defect, the difference of the two curves is extended as a straight line. Levels have Kumagai and Oba's correction (Phys. Rev. B 89, 195205), and count from that method's own band edges. The ions beyond the cell are added, as a second vibration that a point charge displaces, to the relaxation energies, Huang–Rhys factors, light, barriers and cross-sections. Cross-sections follow Alkauskas, Yan and Van de Walle (Phys. Rev. B 90, 075202), on each method's anharmonic curves. All take HSE06's electron–phonon coupling with the bands within 26 meV of the edge, uncorrected for the cell's charge, and a point charge's Sommerfeld factor at HSE06's harmonic mean mass. That analysis is by our own code. There is no spin–orbit coupling, dispersion term, vibrational entropy or narrowing of the gap by vibrations.", "lab_check": {"result": "This kind missed most of the marks that were set before it was compared with measurements. Only its levels passed. The figures are HSE06's, mostly for Si, Ge and GaN, and no gate oxide or silicon nitride was checked.", "levels": "Passed in HSE06 and DD-r²SCAN, and missed in the other two. 55 of 57 were found, and missed by 0.13 eV on average (10% of the gap), and by up to 0.67. DD-r²SCAN's missed by 0.13, HISS's by 0.18 and r²SCAN's by 0.28. Differences within a host missed by 0.14 eV, which is 90% of their mean size, though those over 0.2 eV had the right sign in 93% of pairs. The only three in oxides (Ga₂O₃ and ZnO) were all about 0.4 eV too shallow (34 to 71% of their depth). HSE06's gaps of GaN and AlN are 8% too narrow, and the other hybrids' 5 to 16% too wide. Oxides' gaps may be further off.", "relaxation_energies": "Missed. 20 were too large by 0.17 eV on average (53% of the measured mean), as an offset and not a factor, and the other hybrids' were larger still. In GaN about 0.07 eV of that comes from how the measured ones are defined. Changes within a host were good to 28%, and those over 0.1 eV had the right sign in 96% of pairs. Ten phonon energies were 37% too low, largely as they leave out the ions beyond the cell.", "light": "Missed. All 16 energies were too low, by 0.45 eV on average (17%; DD-r²SCAN's missed by 12% and HISS's by 11%) and by up to 1.3 in ZnO, though changes over 0.2 eV within a host all had the right sign. Ten widths in GaN were within 11% on average, but their order was unreliable.", "cross_sections": "Missed badly. 30 of 44 got a value. The 16 that release under three times their relaxation energy were off by a median factor of 10, and by up to 10⁵. The other 14 were off by a median factor of about 6,000, and by up to 10¹⁰ or more, nearly all too low, as were all 7 at attractive centres.", "barriers": "Missed. The cross-sections' own had a value for only 11, which missed by 0.02 eV on average, or as much as their size. Of the 16 classical barriers on the curves, 8 were under 0.1 eV, and the rest were 0.12 to 2.3 eV. So a high barrier or a small cross-section here doesn't show that the real capture is slow."}, "known_error": "A random sample, of 69 levels of 25 defects, was repeated in HSE06 in a cell about twice as large, at one k-point. In gaps over 2 eV the levels moved by 0.3% of the gap on average, the relaxation energies by 1.5% of their mean and the barriers by 5% of theirs. In narrower gaps those were 1.3%, 7% and 27%, the last mostly in a few cases. Cross-sections typically moved under twofold, but at worst by over 10⁵ (in Ge). By the later, fuller set of those repeats, about one in nine distances between the minima, and one in seven Huang–Rhys factors, moved by 10% or more. Searching 26 crossings in all coordinates changed their barriers by about 20% of their mean, and lowered 5 by over 0.1 eV. In a small cell, VASP's HSE06 repeated 172 sums of the two relaxation energies to 0.3% of their mean in the wider gaps, and to 0.5% in the narrower. In one more it ended in another electronic state, and was 55% higher. A barrier that rests on an extended curve is rough. Searching 61 defects again, with three times the random moves, found a lower state at 7 of their 183 stable charges (4%).", "definitions": "Q is the mass-weighted distance along the straight line from the higher charge's minimum (x = 0) to the lower's (x = 1). A charge's relaxation energy is its energy at the other's structure above its own minimum. Its phonon energy is from the cell's curvature along Q about that minimum, and its Huang–Rhys factor counts the phonons in its relaxation. A barrier on the curves is the least classical energy at which the two states meet, with the carrier at its band's edge. Tunnelling or a crossing off the line can make a real activation energy far lower, and a repulsive centre's field adds to it. Marcus's is (released − λ)²/4λ, for the mean relaxation energy λ, where the two are within twofold. A capture is inverted if it releases more than the final charge's relaxation energy. Light's energies are vertical ones, between the level and that band's edge. They're given where they lie in the gap and both charges keep the carrier on the defect, and don't show that it glows. A width is at half height, for a Gaussian. It takes one vibration along the line for all those in the cell, and so is narrower than they would give wherever soft and stiff ones both take part. A cross-section is for direct capture by many phonons alone, into one final structure, and is the coefficient over √(3kT/m), with the density-of-states mass. It leaves out capture through excited or hydrogen-like states, other vibrations, Auger capture and light, so a real one can be far larger. The carrier is taken to be in its band, though many oxides trap holes by themselves. A host's atom between the sites, with an empty site beside it, has sometimes just swung aside by about 1 Å, with its bonds whole. A small v is a vacancy.", "notes_with_values_in_HSE06_unless_they_name_another_method": ["In this host HSE06 traps a hole with no defect, about 0.11 eV from its band's edge. So a defect binds one only by as much as its level is deeper than that.", "Some of these results are doubtful; see the notes after them."], "band_gap_eV": {"HSE06": 5.72, "DD-r²SCAN": 6.58, "HISS": 6.58, "r²SCAN": 4.59}, "level_above_valence_band_eV": {"HSE06": 1.85, "DD-r²SCAN": 2.4, "HISS": 2.53, "r²SCAN": 1.13}, "distance_between_the_minima_u½Å": {"HSE06": 3.08, "DD-r²SCAN": 3.14, "HISS": 3.17, "r²SCAN": 2.95}, "longest_move_of_an_atom_Å": {"HSE06": 0.14, "DD-r²SCAN": 0.14, "HISS": 0.14, "r²SCAN": 0.14}, "part_of_each_relaxation_energy_from_ions_beyond_the_cell_eV": 0.28, "states": [{"charge": 2, "net_spin_μB": 1, "structure_in_HSE06": "One N lies on a 3-fold site of O, with 3 Hf at 2.08 to 2.25 Å and 2 O at 2.62 to 2.64 Å. A 3-fold site of O is empty, 2.36 Å from the N.", "relaxation_energy_eV": {"HSE06": 1.18, "DD-r²SCAN": 1.24, "HISS": 1.3, "r²SCAN": 1.05}, "phonon_energy_meV": {"HSE06": 28, "DD-r²SCAN": 28, "HISS": 28, "r²SCAN": 27}, "Huang_Rhys_factor": {"HSE06": 36.0, "DD-r²SCAN": 38.0, "HISS": 39.0, "r²SCAN": 32.0}}, {"charge": 1, "net_spin_μB": 0, "structure_in_HSE06": "One N lies on a 3-fold site of O, with 3 Hf at 2.00 to 2.06 Å. A 3-fold site of O is empty, 2.42 Å from the N.", "relaxation_energy_eV": {"HSE06": 1.21, "DD-r²SCAN": 1.26, "HISS": 1.31, "r²SCAN": 1.13}, "phonon_energy_meV": {"HSE06": 30, "DD-r²SCAN": 30, "HISS": 31, "r²SCAN": 30}, "Huang_Rhys_factor": {"HSE06": 34.0, "DD-r²SCAN": 36.0, "HISS": 37.0, "r²SCAN": 32.0}}], "electron_capture": {"reaction": "N_O–v_O(+2) + e⁻ → N_O–v_O(+1)", "centre": "attractive", "energy_released_eV": {"HSE06": 3.87, "DD-r²SCAN": 4.18, "HISS": 4.05, "r²SCAN": 3.45}, "Marcus's_barrier_eV": {"HSE06": 1.48, "DD-r²SCAN": 1.72, "HISS": 1.44, "r²SCAN": 1.28}, "emitted_light_eV": {"HSE06": 2.65, "DD-r²SCAN": 2.92, "HISS": 2.74, "r²SCAN": 2.33}, "its_width_at_0_K_eV": {"HSE06": 0.52, "DD-r²SCAN": 0.53, "HISS": 0.54, "r²SCAN": 0.51}, "absorbed_light_that_frees_the_carrier_eV": {"HSE06": 5.05, "DD-r²SCAN": 5.42, "HISS": 5.35, "r²SCAN": 4.51}, "doubts_on_the_cross_section": "In HSE06 the capture releases over three times its relaxation energy, where one vibration gives far too little, and other routes usually take over. An attractive centre often captures much faster through its hydrogen-like states.", "direct_multiphonon_cross_section_at_300_K_cm²": {"HSE06": "under 1e-24", "DD-r²SCAN": "under 1e-24", "HISS": "under 1e-24", "r²SCAN": "under 1e-24"}, "in_HSE06": {"coupling_eV_per_u½Å": 0.011, "coupling_taken_at": "N_O–v_O(+1)", "Sommerfeld_factor_at_300_K": 21.0}}, "hole_capture": {"reaction": "N_O–v_O(+1) + h⁺ → N_O–v_O(+2)", "centre": "repulsive", "energy_released_eV": {"HSE06": 1.85, "DD-r²SCAN": 2.4, "HISS": 2.53, "r²SCAN": 1.13}, "barrier_rests_on_an_extended_curve_in": "DD-r²SCAN and r²SCAN", "barrier_on_the_curves_eV": {"r²SCAN": 0.0}, "Marcus's_barrier_eV": {"HSE06": 0.09, "DD-r²SCAN": 0.26, "HISS": 0.29, "r²SCAN": 0.0}, "emitted_light_eV": {"HSE06": 0.67, "DD-r²SCAN": 1.16, "HISS": 1.22, "r²SCAN": 0.08}, "its_width_at_0_K_eV": {"HSE06": 0.52, "DD-r²SCAN": 0.53, "HISS": 0.54}, "absorbed_light_that_frees_the_carrier_eV": {"HSE06": 3.07, "DD-r²SCAN": 3.66, "HISS": 3.83, "r²SCAN": 2.26}, "direct_multiphonon_cross_section_at_300_K_cm²": {"HSE06": 1.9e-18, "DD-r²SCAN": 1.9e-20, "HISS": 1.4e-20, "r²SCAN": 2.5e-17}, "its_range_among_the_hybrids_in_decades": 2.1, "in_HSE06": {"coupling_eV_per_u½Å": 0.023, "coupling_taken_at": "N_O–v_O(+2)", "Sommerfeld_factor_at_300_K": 0.0014, "coefficient_at_300_K_cm³_per_s": 1.2e-11, "cross_section_cm²": {"150 K": 1.3e-19, "450 K": 7.8e-18}, "its_activation_energy_near_300_K_eV": 0.1}}, "agreement_between_methods": {"the_level_lies": {"in the gap's lower half": "HSE06, DD-r²SCAN, HISS and r²SCAN"}, "the_lower_barrier_on_the_curves_is": {"the hole's": "HSE06, DD-r²SCAN, HISS and r²SCAN"}, "the_electron's_capture_is": {"inverted": "HSE06, DD-r²SCAN, HISS and r²SCAN"}, "the_hole's_capture_is": {"inverted": "HSE06, DD-r²SCAN, HISS and r²SCAN"}, "range_of_λ_among_the_hybrids_as_percent_of_its_mean": 8}, "atoms_in_HSE06": {"orbital_that_takes_the_carrier": "By Löwdin's projections at x = 0.5 and one k-point, which can make like atoms differ, it has 64% on N1 (mostly p) and 6% on Hf3 (mostly d), and 1% on the half of the atoms that is furthest from the defect.", "bonds_and_near_distances_that_change_most_Å_from_+2_to_+1": ["Hf1–Hf2 3.733 → 3.549", "Hf3–N1 2.247 → 2.063", "Hf3–O8 2.204 → 2.352", "Hf1–O7 2.148 → 2.243", "Hf1–N1 2.080 → 1.997", "Hf2–N1 2.132 → 2.050", "Hf5–O3 2.176 → 2.119", "Hf1–Hf4 3.762 → 3.790", "Hf4–Hf2 4.374 → 4.351"], "shortest_distances_between_a_vacancy's_neighbours_Å": ["Hf–Hf 3.73 → 3.55 (3.31 in the perfect crystal)", "Hf–Hf 3.76 → 3.79 (3.41 in the perfect crystal)", "Hf–Hf 4.37 → 4.35 (3.91 in the perfect crystal)"], "columns": "atom | place at x = 0, in Å from the defect's middle | move to x = 1, in Å | moments at x = 0 and 1, in μB | Bader charges likewise", "nearest_atoms": ["N1 | 0.46 0.81 -0.73 | 0.05 0.04 -0.02 | 0.73 0.00 | -1.29 -1.74", "Hf1 | -1.32 -0.10 -1.32 | 0.12 0.06 0.02 | 0.03 0.00 | 2.69 2.67", "Hf2 | 1.52 0.36 1.06 | -0.04 0.02 -0.07 | 0.02 0.00 | 2.68 2.66", "O1 | -2.47 -1.28 -0.07 | 0.07 0.04 0.01 | 0.00 0.00 | -1.43 -1.43", "Hf3 | 1.71 2.46 -1.61 | -0.08 -0.09 0.03 | 0.03 0.00 | 2.76 2.70", "Hf4 | -1.76 -2.50 1.54 | 0.01 0.01 -0.01 | 0.00 0.00 | 2.74 2.73", "O2 | -0.81 -1.51 3.12 | 0.00 0.00 0.01 | 0.00 0.00 | -1.38 -1.38", "O3 | 0.09 1.65 1.73 | -0.03 -0.01 0.08 | 0.05 0.00 | -1.35 -1.37", "O4 | 2.90 1.43 0.04 | 0.04 -0.02 0.02 | 0.01 0.00 | -1.38 -1.38", "O5 | 0.10 -3.29 1.63 | 0.00 0.01 -0.01 | 0.00 0.00 | -1.37 -1.37", "O6 | -0.04 -1.62 -1.83 | -0.02 -0.07 -0.01 | 0.03 0.00 | -1.36 -1.37", "O7 | -2.37 -1.21 -2.83 | 0.01 0.01 0.00 | 0.00 0.00 | -1.41 -1.41", "O8 | 2.78 3.97 -2.81 | 0.02 0.02 -0.01 | 0.00 0.00 | -1.40 -1.40", "Hf5 | 0.83 2.42 3.62 | -0.01 -0.01 0.01 | 0.00 0.00 | 2.78 2.77"]}, "curves_in_HSE06": {"columns": "x | Q in u½Å | the cell's energy in eV above its own minimum, of N_O–v_O(+2) | of N_O–v_O(+1). Brackets mark a point that the curve leaves out, as one charge's electrons are changing their state there or before it, and a dash one that wasn't obtained.", "points": ["-1.77 | -5.44 | 2.602 | 6.275", "-1.29 | -3.98 | 1.399 | 4.440", "-0.84 | -2.59 | 0.596 | 2.950", "-0.40 | -1.23 | 0.136 | 1.763", "0.00 | 0.00 | 0.000 | 0.929", "0.25 | 0.77 | 0.055 | 0.534", "0.50 | 1.54 | 0.221 | 0.243", "0.75 | 2.31 | 0.502 | 0.062", "1.00 | 3.08 | 0.900 | 0.000", "1.38 | 4.24 | 1.721 | 0.151", "1.75 | 5.37 | (2.624) | 0.616", "2.11 | 6.48 | – | 1.418", "2.47 | 7.60 | – | 2.623"]}, "host_crystal": {"primitive_cell_Å": ["5.1136 0.0000 -0.0068", "0.0000 5.1816 0.0000", "-0.8647 0.0000 5.2237"], "supercell_matrix": [[-1, 2, -1], [1, 2, 1], [2, -1, -1]], "nearest_image_Å": 12.4, "means_over_directions_in_r²SCAN": {"optical_permittivity": 4.55, "static_permittivity": 17.6, "mean_longitudinal_optical_phonon_meV": 83}, "masses_of_one_band_and_valley_in_HSE06": {"electron": {"density_of_states": 1.6, "harmonic_mean": 1.3}, "hole": {"density_of_states": 3.1, "harmonic_mean": 2.7}}}, "notes_on_the_results": {"notes_with_values_in_HSE06_unless_they_name_another_method": ["N_O–v_O(+2) is never the lowest charge (a negative U), by at least 0.19 eV: +3 and +1 are equal at 1.29 eV from the valence band's edge, though their lowest states and its own aren't all on one kind of site.", "This N_O–v_O(+1) lies 0.75 eV above the lowest that was found at that charge, which lies on site 1 of O's 2 kinds (4 Hf at a mean 2.20 Å in the crystal) and site 2 of O's 2 kinds (3 Hf at a mean 2.08 Å in the crystal). The level between the two charges' lowest states, which needs a change of site, is at 1.10 eV from the valence band's edge."]}, "run_times": ["HSE06 relaxation and search for lower electronic states in our DFT code, 4 runs (143 atoms): 29 to 40 s each on one H100.", "HSE06 in our DFT code: both charges' relaxations, the points of both curves, and the searches for lower electronic states (143 atoms): 260 s on one H100.", "HSE06 relaxation of the perfect supercell, and band edges in the primitive cell, in our DFT code (144 atoms): 19 s on one H200.", "HSE06 electron–phonon couplings with the band edges in our DFT code (143 atoms): 145 s on one H100.", "DD-r²SCAN in our DFT code: both charges' relaxations, the points of both curves, and the searches for lower electronic states (143 atoms): 265 s on one H100.", "DD-r²SCAN relaxation of the perfect supercell, and band edges in the primitive cell, in our DFT code (144 atoms): 17 s on one H200.", "HISS in our DFT code: both charges' relaxations, the points of both curves, and the searches for lower electronic states (143 atoms): 281 s on one H100.", "HISS relaxation of the perfect supercell, and band edges in the primitive cell, in our DFT code (144 atoms): 49 s on one H200.", "r²SCAN in our DFT code: both charges' relaxations, the points of both curves, and the searches for lower electronic states (143 atoms): 1,125 s on 32 vCPUs (AMD EPYC 9755).", "r²SCAN relaxation of the perfect supercell, and band edges in the primitive cell, in our DFT code (144 atoms): 20 s on 32 vCPUs (AMD EPYC)."]}